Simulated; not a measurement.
{"title": "GeH₂(g) → GeH₂*, at two bonded surface atoms (bare Ge and bare Ge) on otherwise H-covered Si(110)", "sort": "addition to dangling bonds", "process": "epitaxy on Si from the vapour, or its doping, pretreatment or contamination", "equation": "GeH₂(g) → GeH₂*", "surface": "H-covered Si(110): unreconstructed. Each dangling bond bears H, except at the reacting site. The site is two bonded surface atoms (Ge and Ge), which are bare. What it costs to uncover a site isn't counted. In the equation, * marks a group on the surface.", "molecules": ["germylene"], "series": [{"series": "addition to dangling bonds, as the reaction changes (crystal: Si; face: (110); cover of the other sites: H; at two bonded surface atoms (bare Ge and bare Ge))", "what_changes": "the reaction", "here": "GeH₂(g) → GeH₂*"}, {"series": "addition to dangling bonds, as the face changes (reaction: GeH₂(g) → GeH₂*; crystal: Si; cover of the other sites: H; site's atoms: Ge and Ge)", "what_changes": "the face", "here": "(110), at two bonded surface atoms (bare Ge and bare Ge)"}, {"series": "addition to dangling bonds, as the site's atoms change (reaction: GeH₂(g) → GeH₂*; crystal: Si; face: (110); cover of the other sites: H; site: two bonded surface atoms)", "what_changes": "the site's atoms", "here": "at two bonded surface atoms (bare Ge and bare Ge)"}], "method": {"slab": "The slab has 5 atomic layers, and was built at the bulk's r²SCAN+rVV10 lattice constants. Its lowest layer is held, as is the underside's ending of H. The top's reconstruction and cover were chosen, and weren't tested against others. For this record DFT relaxed all but the 24 held atoms of the slab's 82 (Ge₂Si₅₈H₂₂), in a periodic cell of 11.53 by 10.87 Å at 90° (1.25 nm²) that is 27.5 Å high.", "dft": "Plane-wave PAW DFT in our DFT code, with a cutoff of 510 eV (around which the plane waves fade out), a 2×2 mesh of k-points shifted from Γ by 0.5 and 0.5 of a step, Gaussian smearing of 0.02 eV and a dipole correction. Each gas is one molecule in a box, at the same cutoff. Structures were converged on r²SCAN+rVV10's own forces, to 0.03 eV/Å unless a doubt says otherwise, by our optimiser, in which a learned potential only chooses the next point. Each energy is then a single point with a search for lower electronic states, magnetic ones included. The values in HSE06-D3(BJ), rev-vdW-DF2 and RPBE are such single points on r²SCAN+rVV10's structures, and not those methods' own minima or saddles. RPBE has no dispersion term, so can put a state that dispersion binds, as it does a large adsorbed molecule, far too high.", "search": "Paths were searched with the potential PET-MAD (PET-MAD-S 1.6, learned from r²SCAN without spin), with D3(BJ) added. From 1 choice of reacting atoms it relaxed 97 poses with the bonds half made, tried to climb from 4 of them to saddles, and drove the bonds from 10 other starts, and found 8 paths, repeats included. One of the lowest paths was then tried in DFT. A lower path, or another reaction altogether, may exist. Any barrier between the gas and the path's start wasn't searched for in DFT.", "clusters": "A value “on a cluster” is the slab's in HSE06-D3(BJ), plus the named method's less HSE06-D3(BJ)'s on H14Ge3Si4, which is cut from each structure around the reacting atoms, with H on its 10 cut bonds. A gas is its own cluster. Those runs are our DFT code's, all-electron and scalar-relativistic, with the functionals in x2c-TZVPPall with added diffuse functions, and with no counterpoise correction. CCSD(T) is on restricted Hartree–Fock orbitals, with a frozen core and frozen natural orbitals, in x2c-TZVPPall, and MP2 adds the step to x2c-QZVPPall with diffuse functions, without extrapolating. Whatever the cluster leaves out, such as most of a molecule's binding by dispersion, stays the hybrid's. As a test of the cut, the change from r²SCAN+rVV10 to HSE06-D3(BJ) in the reaction energy differs by 0.05 eV between cluster and slab, or 2% of that value.", "zero_point_terms": "They are harmonic, from the vibrations of 11 atoms at and around the reacting bonds, with all the others held. Each is for r²SCAN+rVV10's own states, and needn't suit a method whose value is between others."}, "known_errors": ["This sort of step missed our check against measurements. Against the measured activation energy of acetylene's sticking on Si(001), with zero-point terms added and the lowest of our mechanisms, r²SCAN+rVV10 was 0.50 eV too low (311% of its size). On the same structures the error was 0.48 eV (302%) in HSE06-D3(BJ), 0.41 eV (255%) in rev-vdW-DF2, 0.01 eV (6%) in RPBE. An apparent activation energy of sticking is only a rough measure of the saddle's energy from the gas.", "In 94 random steps of this kind, a second search with two to four times the tries found a path more than 0.1 eV lower, or one with no barrier, in 6, where barriers averaged 1.0 eV. Six slower ones hadn't ended, and neither search can find a mechanism that wasn't among its routes.", "On our structures, mostly of non-metals, VASP's single points repeated 133 of r²SCAN+rVV10's barriers to 0.008 eV on average (1% of their mean size), and 159 reaction energies to 0.012 eV (1%). A finer k-mesh moved such values by under 0.01 eV on average (under 1%), and by 0.17 eV at most.", "Energies are electronic ones, extrapolated to no smearing, with no zero-point, thermal or entropy terms and no spin–orbit coupling. They hold for this slab and coverage, and the slab's size wasn't varied for this case."], "reacting_bonds": {"site_and_mechanism": "the Ge atom bridges the two sites", "bonds_to_form": ["Ge83–Ge5", "Ge83–Ge2"]}, "outcome": "No barrier was found along this path. DFT followed it downhill to the reacted state. It starts 0.27 eV below the reactants apart, with the gas's nearest atom 3.8 Å from one of the surface's.", "values": [{"quantity": "barrier from the path's start to its end", "definition": "No saddle was found, in r²SCAN+rVV10. The other methods didn't test that.", "eV": {"r²SCAN+rVV10": 0.0}}, {"quantity": "reaction energy", "definition": "The energy of the path's end less that of the reactants apart. It's negative where the step releases energy. The product is the minimum in which this path ends, and may not be the lowest.", "eV": {"r²SCAN+rVV10": -2.4, "CCSD(T) on a cluster": -2.3, "HSE06-D3(BJ)": -2.36, "rev-vdW-DF2": -1.88, "RPBE": -1.43, "ωB97M-V on a cluster": -2.12}, "agreement": "The slab's 3 methods with dispersion agree on the sign, and span 0.52 eV, or 22% of r²SCAN+rVV10's value. RPBE, without dispersion, has the same sign as r²SCAN+rVV10.", "zero_point_term_to_add_eV": {"r²SCAN+rVV10": 0.15}}], "states": {"about": "All of these are r²SCAN+rVV10's, unless a key names another method. An atom's number is its place in the cell, and a bonded neighbour is any atom within about 1.3 times the sum of the covalent radii, which at a saddle can be a mere contact. Energies count from the surface before the step, with any arriving gas far away. Stiff vibrations are the harmonic ones above 1300 cm⁻¹, of the atoms around the reacting bonds alone. Bader's charges are left out where their basins were doubtful, and on a slab with covalent bonds between like atoms, where their signs can mislead. Löwdin's are on another scale, and are too positive by the electrons that their orbitals miss, as their mean shows. A slab's gap and edges are those of the whole thin slab at its k-points, surface states and underside included, so they aren't the material's own. Those points omit Γ, so they can overstate even the slab's gap, and serve only to compare states. Where a molecule has no bound empty level, its LUMO is a state of its box. The dipole is the whole cell's, and is positive where its positive end is on top.", "in_order": [{"state": "the surface before the step", "is": "a minimum", "stiff_vibrations_per_cm": [2130, 2158], "bonded_neighbours_Å": {"Ge2": "Ge5 2.40, Si4 2.44, Si14 2.52", "Ge5": "Si3 2.38, Si17 2.38, Ge2 2.40"}, "loewdin_charges_e": {"Ge2": -0.13, "Ge5": 0.16, "mean of all atoms": 0.04}, "gap_eV": {"r²SCAN+rVV10": 1.15, "HSE06-D3(BJ)": 1.58}, "band_edges_from_the_vacuum_eV": {"r²SCAN+rVV10": {"highest_filled": -5.23, "lowest_empty": -4.08}, "HSE06-D3(BJ)": {"highest_filled": -5.43, "lowest_empty": -3.86}}, "dipole_e_Å": -0.05}, {"state": "the arriving gas", "is": "a molecule of GeH₂", "stiff_vibrations_per_cm": [1905, 1916], "bonded_neighbours_Å": {"Ge83": "H84 1.59, H85 1.59"}, "loewdin_charges_e": {"Ge83": 0.25, "mean of all atoms": 0.04}, "homo_lumo_gap_eV": {"r²SCAN+rVV10": 2.47, "HSE06-D3(BJ)": 3.18}}, {"state": "the path's start", "is": "no minimum, but the point from which DFT's free relaxation began, as the potential's search placed it", "energy_eV": -0.27, "lengths_Å": {"Ge83–Ge5": 4.18, "Ge83–Ge2": 3.97}}, {"state": "the path's end", "is": "a minimum", "energy_eV": -2.4, "lengths_Å": {"Ge83–Ge5": 2.43, "Ge83–Ge2": 2.43}, "stiff_vibrations_per_cm": [2088, 2127, 2151, 2152], "bonded_neighbours_Å": {"Ge2": "Si14 2.36, Si4 2.37, Ge83 2.43, Ge5 2.46", "Ge5": "Si17 2.36, Si3 2.37, Ge83 2.43, Ge2 2.46", "Ge83": "H85 1.53, H84 1.53, Ge5 2.43, Ge2 2.43"}, "loewdin_charges_e": {"Ge2": -0.11, "Ge5": -0.11, "Ge83": 0.27, "mean of all atoms": 0.04}, "gap_eV": {"r²SCAN+rVV10": 1.76, "HSE06-D3(BJ)": 2.17}, "dipole_e_Å": 0.07}]}, "structures": {"about": "Positions in Å of the reacting groups and the atoms that hold them, with the vacuum along +z. The slab is periodic in its plane, so two bonded atoms may be printed a cell apart. The minima and saddles are r²SCAN+rVV10's.", "the path's start": "Ge2 3.71 1.10 15.39; Si3 7.69 1.33 14.86; Si4 1.93 2.69 14.91; Ge5 5.58 2.38 14.58; Si14 3.89 0.06 13.09; Si17 5.74 4.12 12.96; Ge83 5.29 2.50 18.75; H84 5.46 1.58 20.05; H85 3.82 2.87 19.20", "the path's end": "Ge2 3.80 1.33 14.85; Si3 7.71 1.33 14.83; Si4 1.90 2.75 14.83; Ge5 5.81 2.75 14.85; Si14 3.84 -0.11 12.98; Si17 5.77 4.18 12.98; Ge83 4.81 2.03 16.94; H84 5.76 1.19 17.78; H85 3.86 2.89 17.78"}, "run_times": ["relaxations with the learned potential PET-MAD and D3(BJ) (82 atoms): 38 s on 8 vCPUs (Intel Xeon).", "search for the step's paths with the learned potential PET-MAD and D3(BJ) (85 atoms): 697 s on 16 vCPUs (AMD EPYC).", "r²SCAN+rVV10 relaxation in our DFT code, with the learned potential PET-MAD choosing the steps (82 atoms): 61 s on 16 vCPUs (AMD EPYC).", "r²SCAN+rVV10 single point in our DFT code, with a search for lower electronic states, 3 runs (82 to 85 atoms): 65 to 258 s each on 16 vCPUs (AMD EPYC, AMD EPYC 9755).", "r²SCAN+rVV10 relaxation of a molecule in our DFT code, with the learned potential PET-MAD choosing the steps (3 atoms): 18 s on 8 vCPUs (AMD EPYC).", "r²SCAN+rVV10 single point of a molecule in our DFT code, with a search for lower electronic states (3 atoms): 21 s on 8 vCPUs (AMD EPYC).", "r²SCAN+rVV10 search for saddles and their ends in our DFT code, with the learned potential PET-MAD choosing the steps (85 atoms): 222 s on 16 vCPUs (Intel Xeon).", "rev-vdW-DF2 single point of a molecule in our DFT code, with a search for lower electronic states (3 atoms): 18 s on 8 vCPUs (AMD EPYC).", "RPBE single point of a molecule in our DFT code, with a search for lower electronic states (3 atoms): 14 s on 8 vCPUs (AMD EPYC).", "HSE06-D3(BJ) single point of a molecule in our DFT code, with a search for lower electronic states (3 atoms): 18 s on 8 vCPUs (AMD EPYC).", "rev-vdW-DF2 single point in our DFT code, with a search for lower electronic states, 2 runs (82 to 85 atoms): 45 to 67 s each on 16 vCPUs (AMD EPYC, Intel Xeon).", "RPBE single point in our DFT code, with a search for lower electronic states, 2 runs (82 to 85 atoms): 33 to 50 s each on 16 vCPUs (AMD EPYC, Intel Xeon).", "HSE06-D3(BJ) single point in our DFT code, with a search for lower electronic states (82 atoms): 18 s on one H200.", "HSE06-D3(BJ) single point in our DFT code, with a search for lower electronic states (85 atoms): 379 s on 16 vCPUs (Intel Xeon).", "r²SCAN+rVV10 force constants by finite differences in our DFT code, 2 runs (82 to 85 atoms): 710 to 740 s each on 16 vCPUs (Intel Xeon).", "r²SCAN+rVV10 force constants by finite differences in our DFT code (3 atoms): 59 s on 8 vCPUs (Intel Xeon).", "single points of a molecule or a capped cluster in HSE06-D3(BJ), ωB97M-V, r²SCAN+rVV10, in a triple-zeta basis, in our DFT code, 3 runs (3 to 21 atoms): 6 to 36 s each on 8 vCPUs (AMD EPYC, Intel Xeon).", "CCSD(T) of a molecule or a capped cluster in a triple-zeta basis, with MP2 in a quadruple-zeta one, in our DFT code (18 atoms): 68 s on 16 vCPUs (AMD EPYC).", "CCSD(T) of a molecule or a capped cluster in a triple-zeta basis, with MP2 in a quadruple-zeta one, in our DFT code (3 atoms): 8 s on 8 vCPUs (Intel Xeon).", "CCSD(T) of a molecule or a capped cluster in a triple-zeta basis, with MP2 in a quadruple-zeta one, in our DFT code (21 atoms): 134 s on 32 vCPUs (AMD EPYC 9755)."]}